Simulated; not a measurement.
{"formula": "LiLuCl4", "space_group": "P2/c", "property": "Bader charges", "method": {"name": "r²SCAN+rVV10, with Bader's analysis of the density", "program": "our DFT code", "known_error": "In our tests on over 100 crystals, our DFT code's and VASP's mean charges of an element differed by 0.01 e in the median, and by about 0.3 e at most, in perchlorates, where our DFT code's match a calculation with all the electrons."}, "notes": ["A Bader charge is not an oxidation state: in a salt it's usually smaller, and in an alloy it also counts how the atoms share the space.", "Our own script averages the atoms' charges, and gives any maximum of the density on a bond between two like atoms of a non-metal or metalloid to those atoms.", "The remaining notes are on the crystal's structure and ground state.", "The gap of a halide in r²SCAN+rVV10 is typically 25 to 35% too narrow, by our tests."], "caution": "The crystal's structure or ground state is in some doubt; see the notes after the results.", "values": {"mean_charges_e": {"Li": 0.92, "Lu": 2.14, "Cl": -0.77}, "mean_basin_volumes_Å3": {"Li": 3.8, "Lu": 13.3, "Cl": 30.5}}, "structure": {"cell": {"a": 5.931, "b": 7.297, "c": 6.428, "beta": 91.3}, "sites": [["Li", "2e", 0, 0.1175, 0.25], ["Lu", "2f", 0.5, 0.658, 0.25], ["Cl", "4g", 0.2373, 0.1163, 0.5759], ["Cl", "4g", 0.2595, 0.387, 0.0783]], "relaxed_in": "r²SCAN+rVV10", "starting_structure": "a calculated one, made by putting other elements into a structure from the Materials Project or the Crystallography Open Database and relaxing it with the learned potential PET-OMat"}, "ground_state": {"method": "r²SCAN+rVV10", "program": "our DFT code", "energy_above_hull_meV_per_atom": 5, "magnetic_order": "none"}, "notes_on_the_results": {"notes": ["The remaining notes are on the crystal's structure and ground state.", "The crystal's relaxation moved far from the starting structure."]}, "run_times": {"this_property": ["Our DFT code, r²SCAN+rVV10 single point with Bader charges (12 atoms, 144 k-points): 14 s on 16 vCPUs (Intel Xeon)."]}}